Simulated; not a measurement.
{"formula": "BaOsO5", "space_group": "Imm2", "property": "effective masses", "method": {"name": "r²SCAN without spin–orbit coupling or phonons, as the bare bands' conductivity masses, averaged over each edge's carriers at 300 K", "program": "The DFT code and BoltzTraP2 26.3.1"}, "notes": ["A carrier's mass is the harmonic mean over directions.", "The distance to the next band is the least at one k-point, among the states within 0.1 eV of the edge.", "Spin–orbit coupling on its heavy atoms can change the masses markedly.", "Coordinates of k are in the reciprocal axes of the conventional cell.", "The remaining notes are on the crystal's structure and ground state.", "The gap in r²SCAN is typically 20 to 30% too narrow, by our tests."], "caution": "Some of these results are doubtful; see the notes after them.", "values": {"electron_mass_mₑ": 3.9, "electron_masses_by_direction_mₑ": {"along b": 1.9, "along a": 6.0, "along c": 13}, "electron_density_of_states_mass_mₑ": 6.7, "effective_density_of_conduction_states_at_300_K_per_cm3": 4.4e+20, "conduction_bottom_at": "Γ", "distance_to_the_next_conduction_band_eV": 0.14, "hole_mass_mₑ": 6.7, "hole_masses_by_direction_mₑ": {"along a": 3.6, "along b": 7.9, "along c": 20}, "hole_density_of_states_mass_mₑ": 8.1, "effective_density_of_valence_states_at_300_K_per_cm3": 5.8e+20, "valence_top_at": "Γ", "distance_to_the_next_valence_band_eV": 1.01}, "structure": {"cell": {"a": 6.467, "b": 8.643, "c": 4.605}, "sites": [["Ba", "2a", 0, 0, 0], ["Os", "2b", 0, 0.5, 0.0698], ["O", "2b", 0, 0.5, 0.4451], ["O", "4c", 0.2254, 0, 0.4954], ["O", "4d", 0, 0.3034, 0.9586]], "relaxed_in": "r²SCAN", "starting_structure": "a calculated one from the Alexandria database"}, "ground_state": {"method": "r²SCAN", "program": "dft", "energy_above_hull_meV_per_atom": 50, "magnetic_order": "none"}, "notes_on_the_results": {"notes": ["With spin–orbit coupling the conduction bottom is at a point near k = (0.17, 0, 0), so the electrons' masses may differ from these.", "The remaining notes are on the crystal's structure and ground state.", "The crystal lies 50 meV per atom above another structure of this formula, one from our own calculations in space group R32."], "on_the_method": {"known_error": "We have no test on bands as narrow as its electrons' and holes', whose masses depend strongly on the functional, and whose real carriers often hop as small polarons."}}, "run_times": {"this_property": ["r²SCAN single point with band energies, 2 runs (7 atoms, 72 k-points): 7 s (bands at 82 k-points) and 8 s (bands at 102 k-points) on 4 vCPUs (AMD EPYC).", "r²SCAN single point with band energies, 3 runs (7 atoms, 72 k-points): from 8 s (bands at 285 k-points) to 13 s (bands at 320 k-points) on 16 vCPUs, summing to 30 s.", "BoltzTraP2, band interpolation and Boltzmann transport (7 atoms, 3 bands, 441 irreducible k-points): 8 s on 4 vCPUs (AMD EPYC).", "Together these used 9.5 vCPU-minutes."]}}